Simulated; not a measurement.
{"title": "A matched pair for the selective deposition of Ru: RuO₄, with thiophene as the inhibitor, on Ru(0001) and on SiOCH", "precursor": "RuO₄ [ruthenium tetroxide]", "inhibitor": "thiophene", "series": ["Selective deposition: RuO₄ [ruthenium tetroxide], after each inhibitor, on two surfaces. The first is bare Ru(0001), and the second is methylated amorphous SiO₂ (a model of SiOCH), with 2.8 Si–CH₃ and 1.4 OH per nm²"], "method": "Plane-wave PAW DFT, on periodic slabs. Learned potentials quenched any glass and proposed the poses and paths, and r²SCAN+rVV10 refined the lowest, so it gives the structures, bond lengths and charges. The other functionals' energies are single points on those structures, with hybrids only where the slab has a gap. A lower pose or path may exist, and only a few sorts of first reaction were searched. On a layer those were up to three sorts at what is left of the surface, and one attack on the inhibitor.", "known_errors": "Such calculations failed our test of whether they predict a measured selectivity. A kinetic rule, which we fixed beforehand, turned their energies into a call of growth on one surface, on the other, or with no selectivity. It was right for 22 of 50 published cases (44%), where always saying “no selectivity” is right for 25. Of the 25 selective cases it got 6 and had 3 backwards, and it called 9 of the other 25 selective. Where all the functionals agreed it was right for 19 of 38. On 24 further cases it got 11, as does that same guess. This tests the slabs, the energies and that rule together, and says nothing of any one energy's accuracy. The simpler comparisons of rates that are given here weren't tested themselves, and neither they nor the methods' agreement should be read as a forecast of whether or where a film grows. Each surface is one small, ideal patch, which is taken to stay as it is. A rate is that of the most reactive site that was found, however scarce, so a face with few such sites can seem as reactive as one with many. Steps, grain boundaries, dirt, later reactions, the precursor's decomposition in the gas and the growth of nuclei are left out, so a ratio of first steps' rates isn't a film's selectivity. This method's transition states missed our check against measurements: r²SCAN+rVV10 put 18 of 19, mostly of small molecules on silicon and metals, lower against the gas than experiments do, and was off by 0.38 eV on average (76% of their mean size, or 3.7 decades in a rate at 250 °C), and rev-vdW-DF2 by 0.30 eV (59%). A second check judged r²SCAN+rVV10's mean errors by pass marks that we fixed beforehand. Its measurements are mostly of small molecules, and its desorptions mostly of weakly bound ones, near 200 K. The 55 free-energy barriers to desorption from metals were 22% off, mostly too high, which passes, but is no better than guessing one value for all (rev-vdW-DF2 was 30% off, mostly too low, and misses). Without Au and Ag r²SCAN+rVV10's error is 32%, which would miss. The 31 on bare oxides and graphite were 18% off, which passes (rev-vdW-DF2 was 29% off, and misses). The 20 prefactors of desorption were 1.5 decades off, mostly too high, which only just passes, but is no better than guessing one value for all. The 16 free-energy barriers to a first reaction on metals were 26% off, mostly too low, which misses (rev-vdW-DF2 was 26% off, mostly too low, and misses). The 14 free-energy barriers to a layer's decomposition on metals were 51% off, mostly too high, which misses, and is no better than guessing one value for all (rev-vdW-DF2 was 50% off, and misses). The worst was four times too high, in a perfect layer that left its fragments no free site, and 3 more layers gave no value. The 10 chances that a precursor reacts at a collision were 4.2 decades off, too high in 8, which misses, and is no better than guessing one value for all (rev-vdW-DF2 was 4.0 decades off, too high in 8, and misses). About half of those references are our estimates from the dose that saturates a face, whereas the calculation is for its best site. The 12 chances that H₂ or CH₄ reacts at a collision with a metal were 1.6 decades off, too high in 12, which passes (rev-vdW-DF2 was 1.0 decades off, too high in 10, and passes). The 43 full layers' densities were 27% off, which misses. On metals the outcome was right for 42 of 43 molecules that react on heating, and 18 of 27 that leave whole, which misses. Another 5 of its slowest cases hadn't ended. No rate was checked for a precursor of Mo, Ru or Hf, on a native oxide, or for any precursor on a layer. The SiOCH slab may not be in its lowest form. ", "definitions": "Energies are electronic ones, in eV, with no zero-point term. A binding energy, a top and a reaction energy count from the surface and the molecule apart, and are negative where they lie lower. A reaction's top is its highest saddle, or what stands in for one, and its products may lie higher still. Its barrier is that top above the whole molecule's bound state, as it's given. No barrier was searched between that state and the gas or a path's start, so the desorption barrier is taken as the binding's size. A reaction's values are those of the site where its path was followed, and its product may lie lower at another. A table of the fastest reaction's rates takes each method's own fastest at each temperature. But on a layer each reaction's way in from the gas was followed too, and gives the top where it's the harder step. A star marks what is bound to the surface, and ·H a molecule or ligand that has taken up a hydrogen.", "rates": {"about": "Rates are by transition-state theory, from each named method's energies on r²SCAN+rVV10's structures, with a value for each temperature. The spread is the range of the methods' logarithms. rev-vdW-DF2 and optB88-vdW are close kin, so their agreement shows little. Gases are ideal, with their translation, rigid rotation, symmetry number and spin. Calculated vibrations are r²SCAN+rVV10's harmonic ones, of the whole molecule and of the surface's light atoms that it engages. A small imaginary one counts as real, and any under 50 cm⁻¹ is raised to that. Vibrations from the clean face are r²SCAN+rVV10's harmonic ones for the same sort of state without the inhibitor, so they leave out any entropy that crowding takes. Estimated vibrations come from a rule of ours, which turns a gas's rigid motions into soft vibrations and is fitted to calculated ones, so their prefactors are only typical ones. On 919 calculated states, most of them outside that fit, it misses the free energy's thermal part by 12% on average (about 13-fold in a rate at 280 °C), and by far more with bulky ligands, so it's shifted to match a like calculated state where there is one. Every site is taken to cover 0.2 nm², to match the calculated one, to ignore its neighbours and to trap each molecule that strikes it while it's empty. Desorption follows from that by detailed balance. “At once” marks a constant over kT/h, about 10¹³ s⁻¹, where this theory fails and no spread is given. A reaction's rate is how fast an unreacted site is converted for good, if that were its only reaction. A product can fall back until its by-product leaves, or until a further step uses it up, which is assumed to take a second. Only the time that a site spends unreacted is counted, so a rate can exceed that step's. A reaction with no barrier, whose product lies below the bound molecule, is taken straight from the gas, with no wait as that molecule, so its rate is an upper limit. An H atom that splits off an arriving molecule on a metal is assumed not to return. The rate includes the wait for a molecule, so it can't exceed the collisions, and methods that all reach that limit may still differ on the barrier. Tunnelling, other conformers and a weakly bound molecule's free gliding are left out, so the spread isn't the whole error. These are single steps on an ideal face, and not rates of growth.", "celsius": [150, 250, 350], "pressures_Pa": {"precursor": 10, "inhibitor": 100}}, "surfaces": {"Ru(0001)": {"is": "bare Ru(0001)", "work_function_eV": {"r²SCAN+rVV10": 5.15}}, "SiOCH": {"is": "methylated amorphous SiO₂ (a model of SiOCH), with 2.8 Si–CH₃ and 1.4 OH per nm²", "note": "This is one patch of 1.5 nm² of one glass, whose sites differ from each other and from other patches'. It has strained small rings, and hollows about 5 Å deep. Its methyls are all on top, where a real low-k film also has them inside, and often pores.", "slab's_band_edges_from_the_vacuum_eV": {"r²SCAN+rVV10": {"highest_filled": -7.73, "lowest_empty": -1.43}, "HSE06-D3(BJ)": {"highest_filled": -8.57, "lowest_empty": -1.24}}}}, "precursor_on_the_clean_surfaces": {"Ru(0001)": {"cell": "1.01 nm², 64 atoms before the gas, 3×3 k-points and 540 eV", "doubts": ["Some of these results are doubtful; see the notes after them."], "whole_molecule": {"held_by": "9 bonds between its O and the face's Ru and 1 bond between its Ru and the face's Ru", "shortest_distances_Å": {"its O to the face's Ru": 2.13, "its Ru to the face's Ru": 2.78}, "its_most_stretched_bond": "Ru–O, by 17%", "bader_charge_of_the_bound_molecule_e": -1.9, "binding_energy_eV": {"r²SCAN+rVV10": -4.76, "rev-vdW-DF2": -4.09, "optB88-vdW": -4.15, "spread": "0.67 eV (14%)"}, "vibrations": "calculated", "desorption": {"log10_prefactor_per_second_at_250_C": 16.8, "log10_rate_constant_per_second": {"r²SCAN+rVV10": [-39.2, -28.5, -21.2], "rev-vdW-DF2": [-31.1, -21.9, -15.7], "optB88-vdW": [-31.9, -22.5, -16.2], "spread": [8.1, 6.6, 5.5]}}}, "fastest_reaction_by_r²SCAN+rVV10_at_250_C": {"equation": "RuO₄ → RuO₃* + O*", "doubts": ["Some of these results are doubtful; see the notes after them."], "sort": "scission of its Ru–O bond", "lengths_at_its_top_Å": {"Ru–O, parting": 2.31}, "bader_charge_of_the_gas's_atoms_at_its_end_e": -2.4, "barrier_eV": "Its top lies below the bound state that is given.", "top_eV": {"r²SCAN+rVV10": -5.26, "rev-vdW-DF2": -4.54, "optB88-vdW": -4.56, "spread": "0.72 eV (14%)"}, "reaction_energy_eV": {"r²SCAN+rVV10": -5.64, "rev-vdW-DF2": -4.83, "optB88-vdW": -4.86, "spread": "0.81 eV (14%)"}, "vibrations": "calculated", "notes_on_the_results": {"doubts": ["One of its bonds parts where no saddle was located, so its saddle is that of another stage.", "Its reaction energy is that of a lower form of the product, to which no way was calculated."]}}, "log10_rate_of_the_fastest_reaction_per_site_per_second": {"r²SCAN+rVV10": [4.3, 4.3, 4.2], "rev-vdW-DF2": [4.3, 4.3, 4.2], "optB88-vdW": [4.3, 4.3, 4.2], "spread": [0.0, 0.0, 0.0]}, "notes_on_the_results": {"doubts": ["The search for poses also met a reacted state (RuO₄ → RuO₂* + O* + O*) at about -6.7 eV in r²SCAN+rVV10, below the bound molecule and every product on the surface that is given. No path to it is given, so the molecule may be held more firmly than these values and rates suggest.", "One of its paths starts from a minimum at about -5.3 eV in r²SCAN+rVV10, which lies below the bound molecule but wasn't counted as whole. A molecule that settles there is held more firmly, and may face higher barriers, than is given."]}}, "SiOCH": {"cell": "1.45 nm², 109 atoms before the gas, 1×1 k-points and 540 eV", "doubts": ["Some of these results are doubtful; see the notes after them."], "whole_molecule": {"held_by": "1 hydrogen bond between its O and the face's H", "shortest_distances_Å": {"its O to the face's H": 2.04}, "bader_charge_of_the_bound_molecule_e": -0.03, "binding_energy_eV": {"r²SCAN+rVV10": -0.6, "rev-vdW-DF2": -0.48, "optB88-vdW": -0.69, "HSE06-D3(BJ)": -0.7, "ωB97M-V": -0.58, "spread": "0.22 eV (37%)"}, "vibrations": "calculated", "desorption": {"log10_prefactor_per_second_at_250_C": 15.4, "log10_rate_constant_per_second": {"r²SCAN+rVV10": [9.5, 10.7, 11.4], "rev-vdW-DF2": [11.0, 11.9, 12.5], "optB88-vdW": [8.5, 9.8, 10.7], "HSE06-D3(BJ)": [8.4, 9.8, 10.6], "ωB97M-V": [9.8, 10.9, 11.6], "spread": [2.6, 2.1, 1.9]}}}, "fastest_reaction_by_r²SCAN+rVV10_at_250_C": {"equation": "C–H* + RuO₄ → C–(RuO₄·H)*", "doubts": ["Some of these results are doubtful; see the notes after them."], "sort": "addition of the face's C–H to two of its oxo ligands", "lengths_at_its_top_Å": {"C–H, parting": 1.49, "H–O, forming": 1.12, "O–C, forming": 2.27}, "bader_charge_of_the_gas's_atoms_at_its_end_e": -1.21, "barrier_eV": {"r²SCAN+rVV10": 1.39, "rev-vdW-DF2": 1.3, "optB88-vdW": 1.37, "HSE06-D3(BJ)": 1.3, "ωB97M-V": 1.37, "spread": "0.09 eV (6%)"}, "top_eV": {"r²SCAN+rVV10": 0.78, "rev-vdW-DF2": 0.83, "optB88-vdW": 0.68, "HSE06-D3(BJ)": 0.6, "ωB97M-V": 0.79, "spread": "0.23 eV (29%)"}, "reaction_energy_eV": {"r²SCAN+rVV10": -1.36, "rev-vdW-DF2": -1.07, "optB88-vdW": -1.23, "HSE06-D3(BJ)": -2.16, "ωB97M-V": -2.54, "spread": "1.47 eV (108%)"}, "vibrations": "calculated", "log10_prefactor_per_second_at_250_C": 11.5, "notes_on_the_results": {"doubts": ["Its reaction energy is that of a lower form of the product, to which no way was calculated."]}}, "log10_rate_of_the_fastest_reaction_per_site_per_second": {"r²SCAN+rVV10": [-8.9, -7.2, -6.0], "rev-vdW-DF2": [-9.5, -7.7, -6.4], "optB88-vdW": [-7.7, -6.3, -5.2], "HSE06-D3(BJ)": [-6.7, -5.4, -4.5], "ωB97M-V": [-9.0, -7.3, -6.1], "spread": [2.8, 2.3, 1.9]}, "other_reactions": [{"equation": "O–H* + RuO₄ → O–RuO₃(OH)*", "r²SCAN+rVV10": {"top_eV": 0.74, "reaction_energy_eV": 0.54}, "notes_on_the_results": {"doubts": ["At 250 °C its product mostly falls back."]}}], "notes_on_the_results": {"doubts": ["The search for poses also met a reacted state at about -1.7 eV in r²SCAN+rVV10, below the bound molecule and every product on the surface that is given. No path to it is given, so the molecule may be held more firmly than these values and rates suggest."]}}}, "inhibitor_on_the_clean_surfaces": {"Ru(0001)": {"cell": "1.01 nm², 64 atoms before the gas, 3×3 k-points and 510 eV", "whole_molecule": {"held_by": "1 bond between its S and the face's Ru and 4 bonds between its C and the face's Ru", "shortest_distances_Å": {"its S to the face's Ru": 2.34, "its C to the face's Ru": 2.13}, "its_most_stretched_bond": "C–S, by 6%", "bader_charge_of_the_bound_molecule_e": -0.36, "binding_energy_eV": {"r²SCAN+rVV10": -2.95, "rev-vdW-DF2": -2.62, "optB88-vdW": -2.44, "spread": "0.51 eV (17%)"}, "vibrations": "calculated", "desorption": {"log10_prefactor_per_second_at_250_C": 18.3, "log10_rate_constant_per_second": {"r²SCAN+rVV10": [-16.3, -9.6, -5.2], "rev-vdW-DF2": [-12.4, -6.5, -2.5], "optB88-vdW": [-10.2, -4.7, -1.0], "spread": [6.1, 4.9, 4.2]}}}, "fastest_reaction_by_r²SCAN+rVV10_at_250_C": {"equation": "thiophene → C₄H₄S*, with its ring open", "sort": "scission of its C–S bond", "lengths_at_its_top_Å": {"C–S, parting": 1.97}, "bader_charge_of_the_gas's_atoms_at_its_end_e": -0.8, "barrier_eV": {"r²SCAN+rVV10": 0.24, "rev-vdW-DF2": 0.21, "optB88-vdW": 0.25, "spread": "0.04 eV (17%)"}, "top_eV": {"r²SCAN+rVV10": -2.72, "rev-vdW-DF2": -2.42, "optB88-vdW": -2.19, "spread": "0.53 eV (19%)"}, "reaction_energy_eV": {"r²SCAN+rVV10": -4.03, "rev-vdW-DF2": -3.63, "optB88-vdW": -3.39, "spread": "0.64 eV (16%)"}, "vibrations": "calculated", "log10_prefactor_per_second_at_250_C": 13.5}, "log10_rate_of_the_fastest_reaction_per_site_per_second": {"r²SCAN+rVV10": [5.4, 5.4, 5.4], "rev-vdW-DF2": [5.4, 5.4, 5.4], "optB88-vdW": [5.4, 5.4, 5.4], "spread": [0.0, 0.0, 0.0]}, "other_reactions": [{"equation": "thiophene → C₄H₃S* + H*, by C–H scission", "r²SCAN+rVV10": {"top_eV": -2.13, "reaction_energy_eV": -2.74}}]}, "SiOCH": {"cell": "1.45 nm², 109 atoms before the gas, 1×1 k-points and 540 eV", "whole_molecule": {"held_by": "no bond or hydrogen bond, going by distances", "shortest_distances_Å": {"its C to the face's H": 2.64}, "bader_charge_of_the_bound_molecule_e": 0.03, "binding_energy_eV": {"r²SCAN+rVV10": -0.56, "rev-vdW-DF2": -0.51, "optB88-vdW": -0.72, "HSE06-D3(BJ)": -0.68, "ωB97M-V": -0.62, "spread": "0.21 eV (37%)"}, "vibrations": "calculated", "desorption": {"log10_prefactor_per_second_at_250_C": 15.8, "log10_rate_constant_per_second": {"r²SCAN+rVV10": [10.5, 11.6, 12.2], "rev-vdW-DF2": [11.0, 12.0, 12.6], "optB88-vdW": [8.5, 10.0, 10.9], "HSE06-D3(BJ)": [9.0, 10.3, 11.2], "ωB97M-V": [9.7, 10.9, 11.7], "spread": [2.5, 2.0, 1.7]}}}, "reactions": "None was found, of the sorts that are searched."}}, "inhibitor_layers": {"Ru(0001)": {"form": "a layer of C₄H₄S from thiophene, held by S–Ru and C–Ru bonds (thiophene → C₄H₄S*)", "molecules_in_the_cell": 4, "molecules_per_nm2": 2.5, "height_Å": 2.9, "bonds_to_the_face": {"C–Ru": {"for_each_molecule": 5.2, "mean_Å": 2.15}, "S–Ru": {"for_each_molecule": 2.2, "mean_Å": 2.39}}, "share_of_the_face_hidden_from_above": 0.8, "widest_opening_from_above_Å": 3.0, "widest_opening_with_one_missing_Å": 3.6, "energy_of_adding_the_first_eV": {"r²SCAN+rVV10": -4.26, "rev-vdW-DF2": -3.84, "optB88-vdW": -3.59, "spread": "0.67 eV (16%)"}, "notes_on_the_results": {"doubts": ["With one more molecule, other bonds changed as DFT relaxed it, so a denser layer of further products may form."]}}, "SiOCH": {"no_layer": "No layer was built, since by r²SCAN+rVV10 the whole molecule leaves within a second even at 100 °C, and no reaction that was found would leave a lasting product within an hour at 1 kPa and up to 400 °C."}}, "precursor_on_a_full_layer": {"Ru(0001)": {"cell": "1.57 nm², with 136 atoms in the slab and its layer, 2×2 k-points and a cutoff of 540 eV", "not_searched": ["No further reaction was searched, since in the learned potential the precursor reacts freely with the face itself."], "whole_molecule": {"held_by": "bonding of its O to the face's Ru", "shortest_distances_Å": {"its O to the face's Ru": 1.99}, "height_of_its_Ru_above_the_undisturbed_layer's_highest_heavy_atom_Å": 0.8, "bader_charge_of_the_bound_molecule_e": -1.18, "binding_energy_eV": {"r²SCAN+rVV10": -3.0, "rev-vdW-DF2": -2.57, "optB88-vdW": -2.71, "spread": "0.43 eV (14%)"}, "vibrations": "estimated", "desorption": {"log10_prefactor_per_second_at_250_C": 17.7, "log10_rate_constant_per_second": {"r²SCAN+rVV10": [-17.8, -11.0, -6.4], "rev-vdW-DF2": [-12.7, -6.9, -3.0], "optB88-vdW": [-14.4, -8.2, -4.1], "spread": [5.1, 4.1, 3.4]}}}, "fastest_reaction_by_r²SCAN+rVV10_at_250_C": {"equation": "RuO₄ → RuO₃* + O*, where the product has changes beyond this equation (1 more O parted from the Ru)", "doubts": ["Some of these results are doubtful; see the notes after them."], "sort": "scission of its Ru–O bond", "lengths_at_its_top_Å": {"Ru–O, parting": 2.38}, "barrier_eV": {"r²SCAN+rVV10": 0.36, "rev-vdW-DF2": 0.47, "optB88-vdW": 0.49, "spread": "0.13 eV (36%)"}, "top_eV": {"r²SCAN+rVV10": -2.63, "rev-vdW-DF2": -2.1, "optB88-vdW": -2.22, "spread": "0.53 eV (20%)"}, "reaction_energy_eV": {"r²SCAN+rVV10": -3.52, "rev-vdW-DF2": -2.93, "optB88-vdW": -3.0, "spread": "0.59 eV (17%)"}, "vibrations": "from the clean face and estimated", "log10_prefactor_per_second_at_250_C": 13.2, "notes_on_the_results": {"doubts": ["Its saddle wasn't followed down to the reactants and the products.", "Other bonds changed too, or an inhibitor was pushed up, and the energies include that."]}}, "log10_rate_of_the_fastest_reaction_per_site_per_second": {"r²SCAN+rVV10": [4.3, 4.2, 4.0], "rev-vdW-DF2": [4.0, 3.5, 3.1], "optB88-vdW": [3.5, 3.0, 2.6], "spread": [0.8, 1.2, 1.4]}}}, "precursor_on_a_layer_with_one_molecule_missing": {"Ru(0001)": {"cell": "1.57 nm², with 127 atoms in the slab and its layer, 2×2 k-points and a cutoff of 540 eV", "not_searched": ["No further reaction was searched, since in the learned potential the precursor reacts freely with the face itself."], "whole_molecule": {"held_by": "bonding of its O to the face's Ru and bonding of its Ru to the face's Ru", "shortest_distances_Å": {"its O to the face's Ru": 1.91}, "height_of_its_Ru_above_the_undisturbed_layer's_highest_heavy_atom_Å": 0.5, "bader_charge_of_the_bound_molecule_e": -1.85, "binding_energy_eV": {"r²SCAN+rVV10": -3.97, "rev-vdW-DF2": -3.32, "optB88-vdW": -3.4, "spread": "0.65 eV (16%)"}, "vibrations": "estimated", "desorption": {"log10_prefactor_per_second_at_250_C": 17.7, "log10_rate_constant_per_second": {"r²SCAN+rVV10": [-29.4, -20.3, -14.2], "rev-vdW-DF2": [-21.6, -14.0, -9.0], "optB88-vdW": [-22.6, -14.9, -9.6], "spread": [7.8, 6.3, 5.2]}}}, "fastest_reaction_by_r²SCAN+rVV10_at_250_C": {"equation": "RuO₄ → its products* (Ru–O parted)", "doubts": ["Some of these results are doubtful; see the notes after them."], "sort": "the reaction of a pose as DFT relaxed it", "reaction_energy_eV": {"r²SCAN+rVV10": -5.05, "rev-vdW-DF2": -4.43, "optB88-vdW": -4.47, "spread": "0.62 eV (12%)"}, "vibrations": "estimated", "notes_on_the_results": {"doubts": ["No barrier was found on the path to its product, so its rate is an upper limit.", "That nothing hinders its way from the gas is the learned potential's finding alone."]}}, "log10_rate_of_the_fastest_reaction_per_site_per_second": {"r²SCAN+rVV10": [4.3, 4.3, 4.2], "rev-vdW-DF2": [4.3, 4.3, 4.2], "optB88-vdW": [4.3, 4.3, 4.2], "spread": [0.0, 0.0, 0.0]}, "other_reactions": [{"equation": "RuO₄ → RuO₃* + O*, where the product has changes beyond this equation (1 more O parted from the Ru)", "doubts": ["Some of these results are doubtful; see the notes after them."], "r²SCAN+rVV10": {"top_eV": -4.37, "reaction_energy_eV": -4.72}, "notes_on_the_results": {"doubts": ["Its saddle wasn't followed down to the reactants and the products.", "Other bonds changed too, or an inhibitor was pushed up, and the energies include that."]}}]}}, "comparison": {"about": "These are calculated steps on ideal slabs, and no forecast of whether or where a film grows, even where the methods agree. A rule that we built on such steps called 22 of 50 published cases of selective deposition rightly (44%), where always saying “no selectivity” gets 25. What follows comes from the same states as the rates above. The precursor's uptake is how often an empty site gains it for at least a second. Where the bound molecule stays that long, every collision is assumed to count, less any that a calculated saddle before that state turns back. Otherwise it's the collisions times the chance of its likeliest reaction that leaves its central atom there. It has a range where a product can fall back or carry that atom off, or where the whole molecule, if it ignored its neighbours, would fill most sites but leaves within a second, as the further step that uses that state up takes a second or no time. Where r²SCAN+rVV10 has a by-product leave within that second, its calculated exit is the further step, and gives no range. By our own criterion the inhibitor stays where a lone molecule takes the layer's form within 100 s at 100 Pa, and then can't return to the gas within a second. A form that loses an H to a metal, or an acidic one to a bare metallic nitride's N or a metal's adsorbed O (whose hop to the metal is assumed), stays instead unless it's over 0.2 eV uphill in free energy, with that H adsorbed or gone as H₂ at 0.1 Pa, and always where we lack the H's energy. The layer is then taken to be complete, unless heat removes one of its molecules, or takes one over the top of a scission on a metal (other than a β hydrogen's), within a second, which may only thin it, and the precursor then has no rate. Nor has it where a form that wouldn't last crosses such a top, or loses one of two fragments other than H, sooner than it returns to the gas. Otherwise, where no form stays the surface is taken to be clean, though a few molecules may still break there, and where only another form does, whose layer wasn't calculated, the precursor has no rate. A layer is full by our own cut-off on what a further molecule gains, and a missing molecule's site is as it was before the inhibitor came. Further bonds, cross-links and reactions of a molecule's leftover ligands are left out, and only a few sorts of loss were searched. A form that has given off a by-product is assumed not to return, though on a hydroxylated oxide it might, by taking a neighbouring OH's proton.", "the_inhibitor's_fate": {"Ru(0001)": {"note": "These leave out its decomposition, which has no calculated rate.", "r²SCAN+rVV10": ["stays unless it decomposes", "stays unless it decomposes", "stays unless it decomposes"], "rev-vdW-DF2": ["stays unless it decomposes", "stays unless it decomposes", "stays unless it decomposes"], "optB88-vdW": ["stays unless it decomposes", "stays unless it decomposes", "stays unless it decomposes, but may thin as its last molecule goes back"]}, "SiOCH": {"r²SCAN+rVV10": ["doesn't stay", "doesn't stay", "doesn't stay"], "rev-vdW-DF2": ["doesn't stay", "doesn't stay", "doesn't stay"], "optB88-vdW": ["doesn't stay", "doesn't stay", "doesn't stay"], "HSE06-D3(BJ)": ["doesn't stay", "doesn't stay", "doesn't stay"], "ωB97M-V": ["doesn't stay", "doesn't stay", "doesn't stay"]}}, "log10_of_the_precursor's_uptake_on_Ru(0001)_over_that_on_SiOCH": {"without the inhibitor": {"r²SCAN+rVV10": [13.2, 11.5, 10.2], "rev-vdW-DF2": [13.8, 11.9, 10.6], "optB88-vdW": [12.0, 10.5, 9.5], "spread": [1.8, 1.4, 1.1]}}, "at_250_C": {"the inhibitor": "By r²SCAN+rVV10, on Ru(0001) the inhibitor stays unless it decomposes, and on SiOCH it doesn't stay. On Ru(0001) no rate is given for the layer's loss by heat or H₂. The film's own surface is like Ru(0001), so in this model further doses of the inhibitor would fare on the film as they do there.", "without the inhibitor": "By r²SCAN+rVV10, on Ru(0001) the precursor binds by 4.8 eV and stays, and is assumed to be taken up at every collision, which is an upper limit, as any barrier on its way in is left out. On SiOCH the precursor is taken up by reacting (C–H* + RuO₄ → C–(RuO₄·H)*), at about 10^-7 s⁻¹. On SiOCH a reaction whose path wasn't found could be faster. Its calculated uptake is at least tenfold faster on Ru(0001) by all 3 methods."}}, "run_times": {"about": "Measured hours of all the calculations that this pair draws on, most of which other records share. A card is a GPU.", "programs": ["dft", "dft", "PET-MAD-S 1.6.0", "simple-dftd3 1.7"], "r²SCAN+rVV10": {"core_hours": 518.05}, "rev-vdW-DF2": {"core_hours": 76.39}, "optB88-vdW": {"core_hours": 82.97}, "HSE06-D3(BJ)": {"core_hours": 1.63, "card_hours": 0.05}, "ωB97M-V": {"core_hours": 4.9, "card_hours": 0.11}, "searches, and other runs": {"core_hours": 162.43, "card_hours": 0.1}}}